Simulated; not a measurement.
{"formula": "LaCu3O4", "space_group": "Pm-3n", "property": "electric field gradients and quadrupole couplings", "method": {"name": "r²SCAN+U (U = 3 eV on Cu)", "program": "dft", "known_error": "In our tests on 74 crystals, none a known magnet or with a U, 83 quadrupole couplings lay typically 10% from the measured ones, but small ones can be far off, and in four salts with nearly degenerate d orbitals Fe's Mössbauer splittings were mostly 1.6 to 3 times too large."}, "notes": ["The gradients are for atoms at rest. Vzz is the tensor's principal value of largest size. A coupling is the size of eQVzz/h, for the isotope's tabulated quadrupole moment Q (Stone, IAEA, INDC(NDS)-0833, 2021).", "The gradients are those of the magnetic state, whose order, uneven filling of the orbitals or slight distortion can give a site a gradient or an asymmetry that the structure's symmetry forbids. Where it makes a site's atoms differ, the largest is given. An NQR line leaves out the hyperfine field of that order, which would split it.", "The remaining notes are on the crystal's structure and ground state.", "r²SCAN+U can choose the wrong magnetic order, or give one to a crystal that really has none."], "caution": "Some of these results are doubtful; see the notes after them.", "values": {"sites": {"La": {"Vzz_1e21_V_per_m2": 0.0}, "Cu": {"Vzz_1e21_V_per_m2": 3.56, "asymmetry": 0.0, "Vzz_axis": "along ⟨100⟩", "isotope": "63Cu", "quadrupole_coupling_size_MHz": 18.9, "highest_NQR_line_MHz": 9.47}, "O": {"Vzz_1e21_V_per_m2": -8.11, "asymmetry": 0.0, "isotope": "17O", "quadrupole_coupling_size_MHz": 5.02, "highest_NQR_line_MHz": 1.51}}}, "structure": {"cell": {"a": 5.763}, "sites": [["La", "2a", 0, 0, 0], ["Cu", "6c", 0.25, 0, 0.5], ["O", "8e", 0.25, 0.25, 0.25]], "relaxed_in": "r²SCAN+U (U = 3 eV on Cu)", "starting_structure": "a calculated one from the Alexandria database"}, "ground_state": {"method": "r²SCAN+U", "program": "dft", "energy_above_hull_meV_per_atom": 79, "magnetic_order": "ferromagnetic", "kind_of_order_is_decided_in_this_method": false}, "notes_on_the_results": {"notes": ["Among the atoms of Cu, Vzz lies along 3 different directions.", "By Löwdin's projections, Cu's d orbitals hold 9.52 electrons, and dxy + dx²−y² − (dxz + dyz)/2 − dz² is −0.31, with z along the axis of Vzz. These counts move charge from anions to cations, so they compare only between sites with like neighbours, and to about 0.03 electron. A positive imbalance makes Vzz more positive, but uneven p orbitals, which aren't counted, often outweigh it.", "At O, a coarser mesh of k-points may change the gradient by up to a quarter, or by 0.04 × 10²¹ V/m² where it is small.", "The remaining notes are on the crystal's structure and ground state.", "The magnetic order is undecided, since the lowest states are too close to rank with confidence.", "The electrons with a U may settle in several states, and this is the lowest that a search found in this cell.", "The crystal comes out as a metal with its U, which suits insulators: a U favours moments, and an order of charges or orbitals that would open a gap can be missed."]}, "run_times": {"this_property": ["r²SCAN+U single point with electric field gradients, 2 runs (16 atoms, spin-polarised): 23 s (500 k-points) and 33 s (11×11×11 k-mesh) on 16 vCPUs (AMD EPYC).", "r²SCAN+U single point (16 atoms, 500 k-points, spin-polarised): 24 s on 16 vCPUs (AMD EPYC).", "Together these used 21 vCPU-minutes."]}}